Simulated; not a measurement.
{"formula": "Ta6Mn5Co", "space_group": "Immm", "property": "magnetocrystalline anisotropy and orbital moments", "method": {"name": "r²SCAN with spin–orbit coupling, in the projected form, by second variation, summed by tetrahedra", "program": "dft", "known_error": "On 20 ferromagnetic metals in our tests, given their measured structures and orders, it had the measured easy direction for 16 and the anisotropy constant within a factor of two for 10, but another order can reverse its sign. r²SCAN has no unique form for spins that can tilt. On 60 random magnets with small cells, in the DFT code but with smearing, older PAW data and coarser k-meshes, the spin–orbit part in its multicollinear form, which we trust less, differed from the projected form's by a median of 21%, and had the other sign for 6. In the projected form, second variation came within 10% of self-consistent runs for 56 of the 58 of those that had both."}, "notes": ["These values belong to the calculated collinear order, which may well not be the real one, and another order would have others.", "With so heavy an element, second variation can be a third off a self-consistent result.", "The anisotropy is for 0 K, and includes the dipolar energy. We haven't tested the orbital moments against measurements.", "An element's sites are numbered as they come in the structure.", "The remaining notes are on the crystal's structure and ground state.", "r²SCAN puts the magnetic metals Cr, Fe and Co too low in energy beside many of their compounds, so one that has been made can seem unstable, most of all where that element is among its competing phases.", "r²SCAN can give a metal moments that are too large, or that the real one lacks, and can choose the wrong order."], "caution": "Some of these results are doubtful; see the notes after them.", "structure": {"cell": {"a": 4.313, "b": 6.096, "c": 12.937}, "sites": [["Ta", "4g", 0, 0.2485, 0], ["Ta", "8l", 0, 0.2505, 0.3328], ["Mn", "2b", 0, 0.5, 0.5], ["Mn", "4i", 0, 0, 0.1669], ["Mn", "4j", 0.5, 0, 0.3339], ["Co", "2c", 0.5, 0.5, 0]], "relaxed_in": "r²SCAN", "starting_structure": "a calculated one from the Alexandria database"}, "values": {"anisotropy_constant_MJ_per_m3": 0.015, "anisotropy_energy_meV_per_magnetic_atom": 0.016, "easy_axis": "b", "hard_axis": "a", "direction_is_clear_of_the_k_point_error": false, "spin_magnetisation_T": 0.11, "orbital_moments_μB": {"spins along b": {"Ta1": -0.007, "Mn1": -0.005, "Mn2": -0.001, "Mn3": -0.006, "Co": 0.09}, "spins along c": {"Ta1": -0.011, "Mn1": -0.005, "Mn2": -0.002, "Mn3": -0.005, "Co": 0.09}}}, "ground_state": {"method": "r²SCAN", "program": "dft", "energy_above_hull_meV_per_atom": 17, "magnetic_order": "ferromagnetic", "kind_of_order_is_decided_in_this_method": false}, "notes_on_the_results": {"notes": ["Spin–orbit coupling is added to the collinear state by second variation. In r²SCAN the spin moments within atomic spheres are Ta1 0.03, Mn1 0.07, Mn2 −0.05, Mn3 0.06, Co 1.58 μB.", "The easiest direction comes out as b. Spins along c cost 0.0158 meV per magnetic atom more, and along a, the hardest, 0.1860. The barrier between the first two is K = 0.0149 MJ/m³, to within about 0.0375 from the k-points and how they are summed. K is too near its error, so which direction is easier isn't settled.", "In meV per magnetic atom, the energy along c less that along b is made of +0.061 from spin–orbit coupling in second variation with smearing, −0.047 from removing the smearing and +0.001 from the dipolar fields between the atoms (without a sample's shape). Half the change in each element's spin–orbit energy is Ta +0.126, Mn −0.017, Co −0.002. That splits what two elements cause together equally between them, and would add up to the first part if second order were exact. Here the shares add up to +0.107, which is far from it, so they are at best a rough guide to which element causes the anisotropy.", "Orbital moments are means over a site's atoms, projected on orthogonalised (Löwdin) atomic orbitals, in second variation, and positive where parallel to the atom's spin.", "The anisotropy field 2|K|/M would be 0.328 T and the hardness 1.20, but no field, magnetic hardness or energy product is given as a value, since K's sign isn't settled.", "The dipolar part is summed over the spin density of the run without spin–orbit coupling. It leaves out each atom's field on itself, taking an atom to be all the points that lie nearest to it. With touching spheres as the atoms, it would be +0.0010 meV per magnetic atom, in place of +0.0011.", "In its projected form, r²SCAN sees the spin density only along the direction that is being tested, so a tilt of the spins away from that direction has no exchange field.", "By the DFT code's own check, second variation's spin–orbit part may be off even in sign, through terms of higher order in the coupling or too coarse a k-mesh.", "The finest k-mesh has 6,561 points. The directions' energies are summed on it by tetrahedra, which have no smearing but converge more slowly with the k-mesh. The density, the spin and orbital moments and the elements' shares have a Gaussian smearing of 0.1 eV. The PAW data and the cutoff, of 561 eV, are the defaults of the DFT code.", "The remaining notes are on the crystal's structure and ground state.", "The magnetic order is undecided, since the lowest states are too close to rank with confidence."]}, "run_times": {"this_property": ["r²SCAN single point (12 atoms, 243 k-points, spin-polarised): 88 s on 8 vCPUs (Intel Xeon).", "NumPy and SciPy, dipolar sum over the spin density: 9 s on 8 vCPUs (Intel Xeon).", "r²SCAN single point with force-theorem magnetic anisotropy, continued from the converged state, 2 runs (12 atoms, 243 k-points, spin-polarised): 15 min (1,944-point k-mesh for the non-self-consistent bands) and 32 min (6,561-point k-mesh for the non-self-consistent bands) on 8 vCPUs (Intel Xeon).", "Together these used 6.4 vCPU-hours."]}}